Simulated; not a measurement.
{"formula": "BaZnB2O5", "space_group": "C2", "property": "spontaneous polarisation and its reversal", "method": {"name": "r²SCAN, by the Berry phase along a path from a relaxed non-polar structure, at 0 K", "program": "The DFT code, with our own scripts for that structure, the path, the branch and the barrier", "known_error": "The error of these figures isn't known, since our tests against measurement counted no such run."}, "notes": ["Of six far references that were found, DFT was given only the two that a learned potential, PET-OMat, chose after relaxing each itself. No value here is the potential's.", "References were sought only in the crystal's primitive cell. An antipolar order that needs a larger cell wasn't tried, and could lie far lower, even below the crystal.", "The search can miss a real ferroelectric, as in our tests it did NaNO₂, which reverses by turning its groups.", "The remaining notes are on the crystal's structure and ground state.", "The gap in r²SCAN is typically 20 to 30% too narrow, by our tests."], "caution": "Some of these results are doubtful; see the notes after them.", "structure": {"cell": {"a": 6.281, "b": 9.171, "c": 4.164, "beta": 99}, "sites": [["Ba", "2a", 0, 0, 0], ["Zn", "2b", 0, 0.4027, 0.5], ["B", "4c", 0.1725, 0.6915, 0.3748], ["O", "2b", 0, 0.7593, 0.5], ["O", "4c", 0.1999, 0.2776, 0.7821], ["O", "4c", 0.2122, 0.5465, 0.4103]], "relaxed_in": "r²SCAN", "starting_structure": "a calculated one, made by putting other elements into a structure from the Materials Project or the Crystallography Open Database and relaxing it with the learned potential PET-OMat"}, "values": {"spontaneous_polarisation_μC_per_cm2": null, "switching_barrier_upper_bound_meV_per_atom": null, "polar_well_depth_upper_bound_meV_per_atom": null, "ideal_switching_field_upper_bound_MV_per_cm": null}, "ground_state": {"method": "r²SCAN", "program": "dft", "energy_above_hull_meV_per_atom": 9, "magnetic_order": "none"}, "notes_on_the_results": {"notes": ["This run failed a check, so its figures are only in these notes, as calculated, and aren't given as values. The route that was found is so long and so high that it says little of the crystal's own polarisation.", "The polarisation came out as 78.5 μC/cm², along +b. The polarisation is the change from the reference, a non-polar structure halfway to the reversed crystal, on the one branch that the Berry phase follows over 10 points of a path from there to the crystal, which are interpolated and not relaxed. It is the charge that this route carries, and one that moves other atoms, or turns whole molecules, can give another size or the opposite sign.", "Relaxed with its symmetry held, the reference has space group P-4m2, and came out 674 meV per atom above the crystal.", "With its own axes and origin, it has a = 5.544 Å and c = 4.887 Å, with Ba at 1a (0, 0, 0), Zn at 1c (0.5, 0.5, 0.5), B at 2g (0, 0.5, 0.3121), O at 1d (0, 0, 0.5) and O at 4k (0.2238, 0.5, 0.2625).", "From the reference to the crystal, the crystal's sites move along the polarisation by Ba +1.09, Zn +0.19, B +0.55, O1 −1.12, O2 +0.31 and O3 +0.25 Å, measured from the mean of the O atoms.", "Barrier to reversal: at most 806 meV per atom, at 56% of the way from the crystal to the reference. The points between the two are interpolated and not relaxed, so the hump may be far smaller or absent on a better path, and another route could be easier. Without the hump, the barrier would be the reference's own height.", "Ideal switching field: at most 282 MV/cm, from the path's steepest slope of the energy against the polarisation, with the whole crystal turning over at once. Real crystals switch at far lower fields, by moving the walls between domains, if they don't break down first.", "The path has a gap at every point that was calculated, and the reference's is 0.27 eV.", "Another reference, in space group P-1, lies 699 meV per atom above the crystal. Its unrelaxed path's barrier is 973 meV per atom. By that route the polarisation would be 108 μC/cm² along −b, since other atoms end in other places, and so more or less charge is carried across the crystal.", "The search found only far references, which take a large shear, or a shift of over 1.2 Å for some atom or 0.56 Å as a root mean square. A real crystal may well not switch by so long a route.", "A path with a barrier of over 300 meV per atom doesn't show that a field could reverse the crystal."]}, "run_times": {"this_property": ["The learned potential PET-OMat, screening of polarisation-switching paths (9 atoms, 6 paths): 47 s on 4 vCPUs (AMD EPYC).", "r²SCAN relaxation, 2 runs (9 atoms): 13 s (120 k-points, 5 steps) and 14 s (72 k-points, 11 steps) on 4 vCPUs (AMD EPYC).", "r²SCAN relaxation, 3 runs (9 atoms): from 10 s (250 k-points, 2 steps) to 16 s (80 k-points, 14 steps) on 16 vCPUs (Intel Xeon), summing to 36 s.", "r²SCAN single point (9 atoms, 320 k-points): 12 s on 16 vCPUs (Intel Xeon).", "r²SCAN single point with band energies, 3 runs (9 atoms): from 6 s (144 k-points, bands at 8 k-points) to 12 s (144 k-points, bands at 140 k-points) on 4 vCPUs (AMD EPYC), summing to 27 s.", "r²SCAN single point with band energies (9 atoms, 180 k-points, bands at 536 k-points): 14 s on 16 vCPUs (Intel Xeon).", "r²SCAN single point with Berry-phase polarisation, 20 runs (9 atoms): from 13 s to 55 s (both of those: 891 k-points) on 16 vCPUs, summing to 10 min.", "Together these used 3.1 vCPU-hours."]}}